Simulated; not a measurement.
{"formula": "AgCuSO4", "space_group": "I-4", "property": "band gap under pressure", "method": {"name": "r²SCAN, from cells of slightly less and more volume with the shape and atoms relaxed, at 0 K", "program": "dft", "known_error": "In our tests of r²SCAN on nine mostly stiff crystals without moments, the gap's dE/d ln V was on average 1.0 eV from the measured one and its dE/dP 7 meV per GPa, though a soft crystal's error per GPa can be many times that."}, "notes": ["The remaining notes are on the crystal's structure and ground state.", "r²SCAN binds monovalent Cu in oxides too weakly against divalent Cu and the metal, by about 0.1 eV for each Cu atom in our test against measurement. So it makes Cu₂O unstable against CuO and Cu, though the real one is stable.", "r²SCAN puts Cu's and Ag's filled d levels too high, so such a compound's gap is typically 0.8 to 1.5 eV too narrow, and can close."], "caution": "Some of these results are doubtful; see the notes after them.", "values": {"gap_slope_with_pressure_meV_per_GPa": 15.3, "gap_slope_with_log_volume_eV": -0.67, "least_direct_gap_slope_with_log_volume_eV": -1.97, "hydrostatic_bulk_modulus_GPa": 43.8}, "structure": {"cell": {"a": 5.738, "c": 5.666}, "sites": [["Ag", "2a", 0, 0, 0], ["Cu", "2b", 0, 0, 0.5], ["S", "2c", 0, 0.5, 0.25], ["O", "8g", 0.1252, 0.3265, 0.3989]], "relaxed_in": "r²SCAN", "starting_structure": "a calculated one from the Alexandria database"}, "ground_state": {"method": "r²SCAN", "program": "dft", "energy_above_hull_meV_per_atom": 104, "band_gap_eV": 0.51, "magnetic_order": "none"}, "notes_on_the_results": {"notes": ["With 2% less and more volume (steps of 0.02 in ln V), and the shape and atoms relaxed, the pressure changes by +0.96 and −0.79 GPa, which is a bulk modulus of 43.8 GPa. Each 1% of volume changes a by −0.01% and c by 1.01%.", "The r²SCAN gap changes by +14 meV when squeezed and by −13 meV when stretched, so dE/d ln V is −0.67 eV and dE/dP is 15.3 meV per GPa.", "The least direct gap changes by +40 meV when squeezed and by −39 meV when stretched, so its dE/d ln V is −1.97 eV and its dE/dP is 44.9 meV per GPa.", "Its elastic constants didn't settle whether the structure is mechanically stable, and these results are for it with its symmetry kept.", "A slope of under 1 eV in the volume is within the method's error, so even its sign is unsure."]}, "run_times": {"this_property": ["r²SCAN relaxation in a fixed cell, 7 runs (7 atoms, 500 k-points): from 8 s (1 step) to 15 s (3 steps) on 16 vCPUs, summing to 74 s.", "r²SCAN single point with band energies, 3 runs (7 atoms, 256 k-points, bands at 44 k-points): 10 to 12 s each on 4 vCPUs (AMD EPYC), summing to 32 s.", "Together these used 22 vCPU-minutes."]}}